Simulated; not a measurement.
{"formula": "Ti7Bi3", "space_group": "C2/m", "property": "relaxed structure and formation energy", "method": {"name": "r²SCAN", "program": "dft", "known_error": "On compounds other than oxides and halides in our tests, it missed measured formation enthalpies by 0.06 eV per atom and volumes by 1.6% on average. Its competing phases and elements may have used any of our builds. Put on one zero, their energies agreed within 0.13 meV per atom in nine of ten, but about one magnetic run in fifty ended in another state."}, "notes": ["A learned potential took the relaxation's first steps, and DFT finished it. No distortion of lower symmetry was looked for, except any that an order of spins or orbitals brings, so the crystal may be unstable against one.", "The values with spin–orbit coupling rest on a further run, with no atom moved and the spins started along c. All the others leave it out. In our tests on four compounds of Pb, formation energies lay 0.12 eV per atom below measured enthalpies on average without the coupling, and 0.03 below with it.", "The hull is built from a list of measured and predicted phases of these elements, in the same method. Most of those were relaxed by a learned potential and then loosely by DFT, which in a few left the potential's cell as it was.", "In our tests the cohesive energies of 22 transition metals missed by 0.4 eV per atom on average, and a compound carries its elements' errors in proportion.", "Without spin–orbit coupling, which lowers free atoms of Tl, Pb, Bi and Po, the cohesive energy is too high.", "The states at the Fermi level are averaged over about 0.1 eV.", "A label such as Ti1 counts that element's sites, in the structure's order.", "The formation energy is relative to ω-Ti (lower in r²SCAN than its usual form) and rhombohedral Bi.", "Our list of phases has no other structure of this formula, so none was compared.", "r²SCAN can give a metal moments that are too large, or that the real one lacks, and can choose the wrong order."], "values": {"formation_energy_eV_per_atom": -0.137, "energy_above_hull_meV_per_atom": 88, "cohesive_energy_eV_per_atom": 4.1, "band_gap_eV": 0.0, "states_at_fermi_level_per_eV_per_atom": 0.71, "unenhanced_sommerfeld_coefficient_mJ_per_K2_per_mol_of_atoms": 1.67, "density_g_per_cm3": 8.21, "volume_Å3_per_atom": 19.46, "magnetic_order": "antiferromagnetic", "kind_of_order_is_decided_in_this_method": true, "net_moment_μB_per_formula_unit": 0.0, "formation_energy_with_spin_orbit_eV_per_atom": -0.102, "band_gap_with_spin_orbit_eV": 0.0, "states_at_fermi_level_with_spin_orbit_per_eV_per_atom": 0.71, "dimensions_of_bonding": 3, "is_polar": false, "nearest_neighbours_Å": {"Ti–Bi": 2.87, "Ti–Ti": 2.87}, "neighbours": {"Ti1": "8 Ti (4 at 2.87 and 4 at 3.14 Å) and 4 Bi (2 at 2.93 and 2 at 3.14 Å) [cuboctahedron]", "Ti2": "5 Bi at 2.87 to 3.37 Å and 7 Ti at 2.95 to 3.23 Å [cuboctahedron]", "Ti3": "5 Bi (2 at 2.93, 2 at 2.96 and 1 at 3.14 Å) and 7 Ti at 2.96 to 3.21 Å [cuboctahedron]", "Ti4": "8 Ti at 2.87 to 3.23 Å and 4 Bi (2 at 2.93 and 2 at 2.98 Å) [cuboctahedron]", "Bi1": "12 Ti at 2.96 to 3.14 Å [cuboctahedron]", "Bi2": "10 Ti at 2.87 to 3.37 Å"}, "shortest_distances_of_other_pairs_Å": {"Bi–Bi": 3.53}, "lowest_mixture_of_other_formulas": [{"formula": "Ti2Bi", "space_group": "I4/mmm", "share_of_atoms": 0.6, "formation_energy_eV_per_atom": -0.248, "structure_is_from": "the Materials Project"}, {"formula": "Ti3Bi", "space_group": "C2/m", "share_of_atoms": 0.4, "formation_energy_eV_per_atom": -0.189, "structure_is_from": "our own calculations"}], "energy_above_that_mixture_meV_per_atom": 88}, "structure": {"cell": {"a": 16.044, "b": 4.036, "c": 6.28, "beta": 106.8}, "sites": [["Ti", "2a", 0, 0, 0], ["Ti", "4i", 0.1984, 0, 0.6038], ["Ti", "4i", 0.392, 0, 0.197], ["Ti", "4i", 0.4072, 0, 0.698], ["Bi", "2c", 0, 0, 0.5], ["Bi", "4i", 0.1906, 0, 0.1351]], "relaxed_in": "r²SCAN", "before_relaxation": {"source": "a calculated one from the Alexandria database", "space_group": "C2/m", "cell": {"a": 15.985, "b": 4.098, "c": 6.2, "beta": 106.51}, "sites": [["Ti", "2a", 0, 0, 0], ["Ti", "4i", 0.1973, 0, 0.6059], ["Ti", "4i", 0.3949, 0, 0.1961], ["Ti", "4i", 0.4079, 0, 0.7014], ["Bi", "2c", 0, 0, 0.5], ["Bi", "4i", 0.1915, 0, 0.1342]]}}, "notes_on_the_results": {"notes": ["The relaxed crystal is itself among the listed phases, one from Alexandria."]}, "run_times": {"relaxation_and_ground_state": ["The learned potential PET-MAD, first guess at the structure, which DFT may not use (10 atoms): 14 s on 4 vCPUs (AMD EPYC).", "r²SCAN single point, 2 runs (10 atoms): 14 s (240 k-points, light settings) and 42 s (48 k-points, spin-polarised) on 4 vCPUs.", "r²SCAN single point, 34 runs (spin-polarised): from 13 s (10 atoms, 240 k-points, light settings) to 68 s (20 atoms, 270 k-points) on 16 vCPUs (AMD EPYC), summing to 18 min.", "r²SCAN relaxation, 2 runs (spin-polarised, 6 steps): 29 s (10 atoms, 200 k-points) and 70 s (20 atoms, 120 k-points) on 16 vCPUs (AMD EPYC).", "r²SCAN single point (20 atoms, 120 k-points, spin-polarised, light settings): 4.7 min on 16 vCPUs (AMD EPYC).", "r²SCAN single point with band energies (20 atoms, 270 k-points, bands at 322 k-points, spin-polarised): 2.4 min on 16 vCPUs (AMD EPYC).", "r²SCAN single point with density of states (20 atoms, 60 k-points, 480-point k-mesh for the density of states, spin-polarised): 48 s on 16 vCPUs (AMD EPYC).", "r²SCAN+SOC single point with density of states (20 atoms, 60 k-points, 480-point k-mesh for the density of states): 4.6 min on 16 vCPUs (AMD EPYC).", "Together these used 8.7 vCPU-hours."]}}